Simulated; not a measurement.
{"formula": "NaCaVF6", "space_group": "P4_2nm", "property": "effective masses", "method": {"name": "r²SCAN+U without spin–orbit coupling or phonons, as the bare bands' conductivity masses, averaged over each edge's carriers at 300 K", "program": "The DFT code and BoltzTraP2 26.3.1", "known_error": "Our tests don't cover masses that fail their checks, or that are from a gap under 0.1 eV."}, "notes": ["Values are capped at 50 mₑ. A heavier mass is only rough, and the interpolation's noise can make it far too light.", "These masses can depend strongly on the U, and with the same U two codes differed by a quarter in one of our tests. Real carriers in such a crystal may hop as small polarons, which are left out.", "The remaining notes are on the crystal's structure and ground state.", "In our tests on five chlorides and bromides, the gap in r²SCAN with a U was up to 1.5 eV too narrow. We have tested no fluoride, whose gap may be several eV too narrow.", "r²SCAN+U can choose the wrong magnetic order, or give one to a crystal that really has none."], "caution": "Some of these results are doubtful; see the notes after them.", "values": {"electron_mass_mₑ": null, "hole_mass_mₑ": null}, "structure": {"cell": {"a": 4.98, "c": 10.005}, "sites": [["Na", "2a", 0, 0, 0], ["Ca", "2a", 0, 0, 0.3325], ["V", "2a", 0, 0, 0.6666], ["F", "4c", 0.1838, 0.1838, 0.5194], ["F", "4c", 0.1857, 0.1857, 0.8125], ["F", "4c", 0.2253, 0.2253, 0.1691]], "relaxed_in": "r²SCAN+U (U = 1 eV on V)", "starting_structure": "a calculated one from the Alexandria database"}, "ground_state": {"method": "r²SCAN+U", "program": "dft", "energy_above_hull_meV_per_atom": 21, "magnetic_order": "ferromagnetic", "kind_of_order_is_decided_in_this_method": false}, "notes_on_the_results": {"notes": ["Carrier masses, by BoltzTraP2 on the DFT code's bands in r²SCAN+U without spin–orbit coupling, whose gap is 1.85 eV. They are averaged over the carriers in all of a band edge's valleys at 300 K, with one relaxation time. The figures in these notes are only a guide, and aren't given as values.", "Electrons, whose edge lies at Γ: 110 mₑ in the ab plane and 46.5 along c, with a harmonic mean of 74. Their density-of-states mass, that of one band with both spins which would hold as many carriers as all their valleys do, is 18.5 mₑ. At the edge's own wavevector, the next band of its spin lies 0.07 eV higher. Among the states within 0.1 eV of the edge, that vertical distance falls to zero. The other spin's edge lies about 1.26 eV higher.", "Holes, whose edge lies at Γ: 27.5 mₑ in the ab plane and 1700 along c, with a harmonic mean of 40.9. Their density-of-states mass, that of one band with both spins which would hold as many carriers as all their valleys do, is 16.4 mₑ. Two bands of one spin meet at the edge. The other spin's edge lies about 3.34 eV lower.", "These masses aren't settled, since they fail our usual checks: the electrons' interpolated slopes are too far from the calculated ones.", "The remaining notes are on the crystal's structure and ground state.", "The magnetic order is undecided, since the lowest states are too close to rank with confidence."]}, "run_times": {"this_property": ["r²SCAN+U single point with band energies, 5 runs (18 atoms, 192 k-points, spin-polarised): from 30 s (bands at 28 k-points) to 99 s (bands at 320 k-points) on 16 vCPUs, summing to 4.8 min.", "BoltzTraP2, band interpolation and Boltzmann transport (18 atoms, 6 bands, 30 irreducible k-points): 4 s on 4 vCPUs (AMD EPYC).", "Together these used 77 vCPU-minutes."]}}